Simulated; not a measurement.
{"film": "amorphous In–Ga–Zn oxide (In:Ga:Zn = 1:1:4)", "defect": "an added water molecule", "series": "Water molecules in amorphous In–Ga–Zn oxide (In:Ga:Zn = 1:1:4), from site to site", "method": "Plane-wave PAW DFT in our DFT code, at the one k-point (¼, ¼, ¼) and at the film's own fixed lattice. r²SCAN found the structures, with the middle of a smooth cutoff at 330 eV in the searches and then at 540 eV. HSE06, DD-PBE0 and HISS are single points at those structures, at 510 eV. DD-PBE0 has 1/ε∞ = 0.272 of exact exchange, by the film's calculated ε∞, and HISS is a double range-separated hybrid. An even number of electrons was relaxed without spin, and then tested for a lower magnetic state in r²SCAN, but not in the hybrids. \"HSE06, relaxed\" is no single point, but has each structure converged again in HSE06. At each charge DFT relaxed starting structures about the site. Where a first round of those gave a form of the wanted sort, with an even number of electrons, a learned potential proposed more. The lowest form of that sort was taken, which needn't be the lowest in the cell. Where hops were searched, it then settled, step by step, into any lower minimum that it reaches with its charge kept, either over less than 0.2 eV or, if that minimum is no hop away, by a way no higher than its lowest hop. The film wasn't annealed about it. Only the neutral molecule was searched, whole or split into two hydroxyls. For those, each H in turn was also tried on every O within 6 Å of the chosen one, so they needn't be neighbours. The first starts lay within about 3.5 Å of the chosen O, and were followed wherever they relaxed to. No dispersion correction was added, which would lower a molecule's energy in the film. Its turning and rattling are treated as harmonic vibrations, which is crude in a wide void. A formation energy counts from the free molecule at rest. The edges are from a 2×2×2 mesh through Γ. Electrons that spread over more than a quarter of the atoms are the band's, and give no value. Atoms' charges and spins, lengths and harmonic wavenumbers are r²SCAN's, the last with all but the defect's own atoms held. A free energy adds the ideal gases, those atoms' modes and an O₂'s spin states, less the chosen O's three modes for each O of the film that those atoms include or replace, and no other change in the film's vibrations or edges. To see whether the glass itself had relaxed, each of r²SCAN's forms was undone and relaxed, which can miss a gain. A form one hop away wasn't, and may include one. It's the end of a hop that was recorded, and others may end lower. In, Ga and Zn count as bonded to O, F or N within 2.65, 2.35 and 2.5 Å, and to Cl within 0.35 more. Two anions are bonded within 2.1 Å, or 2.3 with Cl. A metal's count of O leaves out an added O₂. Its bond to O is broken or made if it passes that length by 0.15 Å on both sides. Coordinates are in Å from the middle of the defect's anions, or from the O that has most of a lone hole, as are a form's distances to the chosen site and to other forms. The film's change leaves out any atom that is added or taken out, with its bonds.", "film's_making": "The film is modelled by 6 cubic, periodic and stoichiometric cells of 156 atoms, with no surface and no hydrogen of their own. A learned potential cooled each from a melt, at 10 K/ps from 1,900 to 700 K, at no pressure. 2 more of this film's cells were dropped for beginning to crystallise. r²SCAN relaxed the cells to zero pressure, though a cube keeps a shear stress of about 1 GPa, and aged them: it put a vacancy (neutral, and +2) or a proton at each O, or a hydride beside each metal atom, relaxed, undid that and relaxed again, and kept any form that was over 0.04 eV lower with no O–O or metal–metal bond. A wider search can still find lower ones. A sputtered or ALD film isn't made so, and its structure may differ.", "known_errors": "At 30 sites of ten such defects in three compositions, r²SCAN's search was repeated with up to twice the starts and other random shakes. Of their 55 forms, 51 kept their energy within 0.05 eV. The other four differed by 0.3 to 0.5 eV (20 to 35% of r²SCAN's mean gap), two each way, so a search can miss a lower form. In cells four times as large, relaxed again in r²SCAN at the lower cutoff and with no new search, 55 formation energies moved by 0.13 eV, and 39 levels by 0.12 (root mean squares; both about 9% of that gap). Those of charged added O, of two holes and of two trapped electrons moved by up to 0.5. At the same structures, 16 r²SCAN levels differed in VASP by 0.04 eV, and 47 formation energies by 0.08 (root mean squares; 3 and 6% of that gap).", "lab_check": "No energy or level of this defect in an amorphous film was compared with a measurement, so those and their trends with composition are unchecked. In crystals, the enthalpies of making Zn(OH)₂, GaOOH and In(OH)₃ from their metals' oxides and water vapour were compared with measured ones, at 298 K and with r²SCAN's harmonic modes. HSE06's were 20% off (0.14 eV for each H₂O; a root mean square), within our bar of 0.2 eV, DD-PBE0's 19%, HISS's 18% and r²SCAN's 6%. HSE06's changes between metals were off by 97% of the measured changes (0.2 eV), which misses our bar of 50%, mostly as it binds GaOOH's water too weakly. The other hybrids' were about as far off, and r²SCAN's by 25%.", "cell": {"atoms": "In12 Ga12 Zn48 O84", "side_Å": 12.43, "film's_density_g/cm³": 5.7}, "site": "cell 2, site 75, an O that was chosen beside its cell's widest void, though its defect then led to a lower form of the cell", "cell's_gap_eV": {"r²SCAN": 1.13, "HSE06": 2.23, "DD-PBE0": 3.13, "HISS": 3.12, "HSE06, relaxed": 2.27}, "charges": [{"charge": "0", "starting_structures": "172", "it_is": "two hydroxyls", "its_anions": [{"atom": "O", "its_metals_(and_how_many_O_each_has)": "Zn at 2.06 Å (4 O), Zn at 2.14 Å (5 O), In at 2.20 Å (6 O)", "Bader_charge_e": -1.24}, {"atom": "O", "its_metals_(and_how_many_O_each_has)": "Zn at 2.06 Å (4 O), In at 2.20 Å (5 O)", "Bader_charge_e": -1.3}], "hydrogen": [{"nearest_O_Å": 0.965, "next_O_Å": 2.47, "between_those_O_Å": 2.74, "nearest_O's_metals": "Zn at 2.06 Å (4 O), Zn at 2.14 Å (5 O), In at 2.20 Å (6 O)", "other_H_Å": 7.552, "Bader_charge_e": 0.54}, {"nearest_O_Å": 0.999, "next_O_Å": 1.58, "between_those_O_Å": 2.57, "nearest_O's_metals": "Zn at 2.06 Å (4 O), In at 2.20 Å (5 O)", "other_H_Å": 7.552, "Bader_charge_e": 0.61}], "from_the_chosen_site_Å": 2.96, "film's_change": {"furthest_move": "O by 1.06 Å", "move_over_0.5_Å": "1 O", "bonds_broken": "1 Zn–O"}, "its_own_atoms'_wavenumbers_cm⁻¹": [3736, 3003, 1224, 1016, 788, 666, 419, 406, 359, 331, 290, 235], "formation_energy_eV": {"r²SCAN": -1.44, "HSE06": -1.12, "DD-PBE0": -1.17, "HISS": -1.36, "HSE06, relaxed": -1.12}, "to_add_for_a_free_energy_eV": {"against": "0.01 bar of H₂O", "100 °C": 0.84}}], "notes": ["Adding this defect and undoing it lowered the cell by 0.09 eV in r²SCAN, so the search began again from the lower cell, in which the chosen O may have moved, and all values are counted from that.", "At charge 0, a lower form of at least one sort was kept from the search before that. Its film's change may include the difference between the two cells."], "note_on_the_runs": "A run of rough relaxations has up to four, with the time of all and the steps of the longest.", "run_times": ["rough r²SCAN relaxations of a search, in our DFT code, 97 runs (156 to 159 atoms): 83 to 2,046 s each on 4 vCPUs (AMD EPYC, Intel Xeon).", "relaxations with a learned potential, and not DFT, 2 runs (159 atoms): 6 to 7 s each on one shared H100.", "r²SCAN relaxation and single point, in our DFT code, 5 runs (156 to 159 atoms): 135 to 377 s each on 8 vCPUs (AMD EPYC, Intel Xeon).", "single points in HSE06, DD-PBE0, HISS, with the search for lower states, in our DFT code, 3 runs (156 to 159 atoms): 41 to 46 s each on one H100.", "HSE06 relaxation and single point, in our DFT code, 3 runs (156 to 159 atoms): 23 to 27 s each on one H100.", "r²SCAN force constants by finite differences, in our DFT code, 3 runs (156 to 159 atoms): 215 to 675 s each on 8 vCPUs (AMD EPYC, Intel Xeon).", "the molecule H₂O in each method, with its modes, in our DFT code (3 atoms): 414 s on 8 vCPUs (Intel Xeon).", "rough r²SCAN relaxations of a search, in our DFT code (156 atoms): 28 s on 8 vCPUs (AMD EPYC).", "single points in r²SCAN, HSE06, DD-PBE0, HISS, with the search for lower states, in our DFT code (156 atoms): 134 s on one H100.", "single points in HSE06, with the search for lower states, in our DFT code (156 atoms): 37 s on one H100."]}